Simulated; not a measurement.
{"formula": "Ac3FeGa2O9", "space_group": "P-3m1", "property": "Bader charges", "method": {"name": "r²SCAN+U (U = 2.5 eV on Fe), with Bader's analysis of the density", "program": "our DFT code", "known_error": "In our tests on over 100 crystals, our DFT code's and VASP's mean charges of an element differed by 0.01 e in the median, and by about 0.3 e at most, in perchlorates, where our DFT code's match a calculation with all the electrons."}, "notes": ["A Bader charge is not an oxidation state: in a salt it's usually smaller, and in an alloy it also counts how the atoms share the space.", "Our own script averages the atoms' charges, and gives any maximum of the density on a bond between two like atoms of a non-metal or metalloid to those atoms.", "The values leave out spin–orbit coupling.", "The remaining notes are on the crystal's structure and ground state.", "In our tests on oxides, the gap in r²SCAN with a U missed measured ones by 0.5 eV on average, and was about as often too wide as too narrow.", "r²SCAN+U can choose the wrong magnetic order, or give one to a crystal that really has none."], "caution": "The crystal's structure or ground state is in some doubt; see the notes after the results.", "structure": {"cell": {"a": 5.598, "c": 6.855}, "sites": [["Fe", "1a", 0, 0, 0], ["Ga", "2d", "1/3", "2/3", 0.3344], ["Ac", "1b", 0, 0, 0.5], ["Ac", "2d", "1/3", "2/3", 0.8326], ["O", "3f", 0.5, 0, 0.5], ["O", "6i", 0.1681, 0.8319, 0.1687]], "relaxed_in": "r²SCAN+U (U = 2.5 eV on Fe)", "starting_structure": "a calculated one from the Alexandria database"}, "values": {"mean_charges_e": {"Fe": 1.91, "Ga": 2.0, "Ac": 2.29, "O": -1.42}, "mean_basin_volumes_Å3": {"Fe": 7.0, "Ga": 6.5, "Ac": 19.8, "O": 11.8}}, "ground_state": {"method": "r²SCAN+U", "program": "our DFT code", "energy_above_hull_meV_per_atom": 10, "magnetic_order": "antiferromagnetic"}, "notes_on_the_results": {"notes": ["The remaining notes are on the crystal's structure and ground state.", "A non-collinear magnetic order, of which none was calculated, is likely to be lower."]}, "run_times": {"this_property": ["Our DFT code, r²SCAN+U single point with Bader charges (30 atoms, 144 k-points, spin-polarised): 2.5 min on 16 vCPUs (Intel Xeon)."]}}